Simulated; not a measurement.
{"step": "SiClCH3* → SiCH3* + Cl*", "face": "TaSi₂(10-12)", "about": "Part of a network of reactions for the thermal atomic layer deposition of TaSi2 on itself. The slab was cut from the crystal at rev-vdW-DF2's lattice (a = 4.800, c = 6.586 Å), and is 7.6 Å thick, with its lowest 52% of atoms held and Si outermost. In rev-vdW-DF2 it had the lowest surface energy of 24 endings of 6 low-index faces that aren't polar, each in its smallest cell, at chemical potentials midway between those of the film's equilibria with its two neighbouring solids. In rev-vdW-DF2's tests of this slab with Cl, CO and an adatom, a finer k-mesh than the energies' moved an energy of adsorption by up to 0.009 eV (0.6%), a wider cell (where the site was the same) by 0.01 eV (0.7%), and more held layers by 0.06 eV (3.8%), where the percentages are of those energies' mean size.", "method": "Plane-wave PAW DFT in our DFT code. rev-vdW-DF2 made the structures and vibrations, from starts that learned potentials proposed, and r²SCAN+rVV10, optB88-vdW and RPBE are single points on those structures. optB88-vdW is close kin to rev-vdW-DF2, so their agreement shows little, and RPBE has no dispersion, so it binds large fragments too weakly. A star marks what is adsorbed. Each fragment is alone in its cell on a clean face, where a film that grows is crowded and rough. Energies are electronic, with no zero-point energy unless they say so. The slab is Ta27Si60, with its lowest 45 atoms held, in a cell of 1.53 nm² by 25 Å, with a dipole correction. Its k-mesh is 2×2 shifted for structures and 3×3 shifted for energies, which are extrapolated from a Gaussian smearing of 0.2 eV. Each energy had a search for lower electronic states. rev-vdW-DF2's also tested for a magnet, and the other methods have spin only where it found one. Wavenumbers are with the slab held still, so by the reduced mass the stretch of a bond to one of its atoms is too low, by up to about half where that atom is much the lighter. Reactants and products are each at their lowest found, and apart, from runs that aren't among those timed here. Atoms count as bonded within 1.22 times the sum of their covalent radii plus 0.1 Å, and hollows of different stacking aren't told apart.", "search": "The learned potential PET-MAD began 18 scans and 40 guesses with the bonds half made, and refined the lowest, which it also tried at 24 other places. Another learned potential climbed from 32 copies of the lowest tops. DFT tried 4 of the lowest paths, and a lower one may exist. Moves between sites and conformers are taken to be faster than the step. One calculator jumped between all these structures, which is the likely cause of any warning on its trajectory's energy.", "known_errors": ["Against 15 barriers of small molecules on Ru, Rh, Ir and NiAl, derived from measurements (three are those of functionals that match molecular beams, one of them RPBE), the mean absolute error was 0.41 eV (46% of the mean size) in rev-vdW-DF2, 0.50 (55%) in r²SCAN+rVV10, 0.35 (39%) in optB88-vdW and 0.16 (18%) in RPBE. On average rev-vdW-DF2 put the 7 from the gas 0.56 eV (77%) too low, the 5 splittings on the surface 0.29 eV (31%) too low and the 3 recombinations 0.28 eV (22%) too high. In rev-vdW-DF2, 29 differences between them of over 0.2 eV (0.87 on average) were 58% off, and 86% had the right sign. So rev-vdW-DF2 missed our pass mark (0.2 eV and 25%, with differences under 50% off and 85% right in sign). RPBE met it. Trends between faces are barely tested. No measured case had a halogen, a precursor or a large ligand, or was on Mo or a silicide.", "A random 162 steps were searched again on PET-MAD alone, about three times as hard and from another seed. In rev-vdW-DF2 its top was over 0.1 eV lower (about 14% of a typical barrier) in 24, and that much higher in 11. Only 10 of the lower ones were converged saddles that lead to the products, and those were at most 0.5 eV lower.", "As a test of the program alone, VASP made r²SCAN+rVV10 single points on the same structures for 1099 steps of smaller fragments without spin. Its barriers differed from our DFT code's by a mean 0.004 eV (0.6% of their mean size), and by at most 0.03."], "outcome": "The top is a saddle that was converged on DFT's forces, with a negative curvature along its mode. DFT relaxations from its two sides gave the structures before and after it. Those could stop at 0.05 eV/Å, so either may be a shelf and no true minimum.", "top_above_the_reactants_eV": {"rev-vdW-DF2": 0.3, "r²SCAN+rVV10": 0.38, "optB88-vdW": 0.37, "RPBE": 0.53, "range": "0.23 eV, 58% of their mean size (0.08 eV without RPBE)"}, "reaction_energy_eV": {"rev-vdW-DF2": -0.7, "r²SCAN+rVV10": -0.76, "optB88-vdW": -0.56, "RPBE": -0.49, "range": "0.27 eV, 43% of their mean size (0.20 eV without RPBE)", "signs": "agree"}, "rates": {"about": "By transition-state theory, at kT/h over the highest in free energy of the top and the two sides, with no tunnelling, diffusion or count of equivalent paths. Where two fragments meet, a constant is per site, and is to be multiplied by both coverages. The adsorbate's atoms vibrate harmonically on a rigid slab, with imaginary modes and those under 50 cm⁻¹ raised to that, which understates the entropy of what is loosely bound.", "°C": [200, 300, 400], "forward": {"rev-vdW-DF2_zero_point_change_to_the_top_eV": -0.03, "rev-vdW-DF2_prefactor_over_the_top_at_300_°C_per_s": "3.6e+12", "log10_rate_constant_per_s": {"rev-vdW-DF2": [9.6, 10.1, 10.5], "r²SCAN+rVV10": [8.7, 9.4, 9.9], "optB88-vdW": [8.8, 9.5, 10.0], "RPBE": [7.2, 8.2, 8.8], "range": [2.4, 1.9, 1.7], "range_without_RPBE": [0.9, 0.7, 0.6]}}, "backward": {"rev-vdW-DF2_zero_point_change_to_the_top_eV": -0.01, "rev-vdW-DF2_prefactor_over_the_top_at_300_°C_per_s": "4.8e+12", "log10_rate_constant_per_s": {"rev-vdW-DF2": [2.1, 4.0, 5.3], "r²SCAN+rVV10": [0.6, 2.8, 4.3], "optB88-vdW": [2.9, 4.6, 5.8], "RPBE": [2.0, 3.9, 5.2], "range": [2.3, 1.8, 1.5], "range_without_RPBE": [2.3, 1.8, 1.5]}}}, "in_rev-vdW-DF2": {"apart": {"SiClCH3*": "Si to 1 Si and 1 Ta", "SiCH3*": "Si to 2 Si and 2 Ta", "Cl*": "Cl to 1 Si and 1 Ta"}, "along_the_path": {"before": {"eV_against_the_top_on_the_structures_mesh": -0.15, "parting_Si5–Cl6_Å": 2.22, "bonded": "Si to 1 Si and 1 Ta; Cl to 1 Ta"}, "top": {"eV_against_the_top_on_the_structures_mesh": 0.0, "parting_Si5–Cl6_Å": 2.58, "bonded": "Si to 1 Si and 1 Ta; Cl to 1 Si and 1 Ta"}, "after": {"eV_against_the_top_on_the_structures_mesh": -0.97, "parting_Si5–Cl6_Å": 4.55, "bonded": "Si to 1 Si and 2 Ta; Cl to 1 Si and 1 Ta"}}, "at_the_top": {"bonds_to_the_slab_Å": {"Si5–Si(s)": [2.34], "Si5–Ta(s)": [2.51], "Cl6–Si(s)": [2.58], "Cl6–Ta(s)": [2.69]}, "own_bonds_Å": {"C1–H2": 1.1, "C1–H3": 1.1, "C1–H4": 1.1, "C1–Si5": 1.88, "Si5–Cl6": 2.58}, "bader_charge_e": -0.4, "bader_charges_e": {"C1": -0.73, "H2": 0.04, "H3": 0.04, "H4": 0.04, "Si5": 0.84, "Cl6": -0.63}, "work_function_eV": {"clean": 4.94, "with_it": 4.54}, "d_band_centre_of_the_bonded_atoms_when_clean_eV": 0.62, "largest_move_of_a_slab_atom_Å": 0.23, "wavenumbers_cm-1": "127i 67 95 108 132 144 193 221 263 690 732 749 1214 1388 1393 2940 3021 3038", "structure_Å": "C1 0.00 0.00 2.83; H2 -0.52 -0.76 3.43; H3 -0.62 0.91 2.79; H4 0.96 0.25 3.32; Si5 0.31 -0.59 1.08; Cl6 1.31 -2.89 1.65; Ta(s) 1.20 -0.14 -1.23; Si(s) -1.43 -1.30 -0.31; Ta(s) 2.53 -3.03 -0.74; Si(s) 0.18 -4.32 -0.17"}}, "run_times": ["a search for a fragment's poses with the learned potential PET-MAD (93 atoms): 865 s on 16 vCPUs (Intel Xeon).", "a search for a step's saddles with the learned potential PET-MAD (93 atoms): 1,159 s on 16 vCPUs (Intel Xeon).", "rev-vdW-DF2 search for a saddle and its ends in our DFT code, with the learned potential PET-MAD choosing the steps, 2 runs (93 atoms): 438 to 1,340 s each on 16 vCPUs (AMD EPYC, Intel Xeon).", "rev-vdW-DF2 relaxation of a slab in our DFT code (87 atoms): 36 s on 16 vCPUs (AMD EPYC).", "rev-vdW-DF2 single point on a slab in our DFT code, with a search for lower electronic states, 3 runs (87 to 93 atoms): 24 to 328 s each on 16 vCPUs (AMD EPYC).", "r²SCAN+rVV10 single point on a slab in our DFT code, with a search for lower electronic states, 2 runs (87 to 93 atoms): 135 to 323 s each on 16 vCPUs (AMD EPYC, Intel Xeon).", "optB88-vdW single point on a slab in our DFT code, with a search for lower electronic states, 2 runs (87 to 93 atoms): 43 to 77 s each on 16 vCPUs (AMD EPYC).", "RPBE single point on a slab in our DFT code, with a search for lower electronic states, 2 runs (87 to 93 atoms): 48 to 56 s each on 16 vCPUs (AMD EPYC).", "searches for saddles and their ends with a learned potential, and not DFT (93 atoms): 21 s on one shared H100.", "rev-vdW-DF2 force constants of an adsorbate by finite differences in our DFT code (93 atoms): 749 s on 16 vCPUs (AMD EPYC)."]}